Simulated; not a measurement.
{"formula": "Bi2FeF11", "space_group": "Ibam", "property": "Bader charges", "method": {"name": "r²SCAN+U (U = 2.5 eV on Fe), with Bader's analysis of the density", "program": "our DFT code", "known_error": "In our tests on over 100 crystals, our DFT code's and VASP's mean charges of an element differed by 0.01 e in the median, and by about 0.3 e at most, in perchlorates, where our DFT code's match a calculation with all the electrons."}, "notes": ["A Bader charge is not an oxidation state: in a salt it's usually smaller, and in an alloy it also counts how the atoms share the space.", "Our own script averages the atoms' charges, and gives any maximum of the density on a bond between two like atoms of a non-metal or metalloid to those atoms.", "Electrons between the atoms, as in an electride, count as an atom's unless the density has a maximum there.", "The values leave out spin–orbit coupling.", "The remaining notes are on the crystal's structure and ground state.", "r²SCAN+U can choose the wrong magnetic order, or give one to a crystal that really has none."], "caution": "The crystal's structure or ground state is in some doubt; see the notes after the results.", "values": {"mean_charges_e": {"Bi": 2.64, "Fe": 2.17, "F": -0.68}, "mean_basin_volumes_Å3": {"Bi": 14.2, "Fe": 7.9, "F": 14.9}}, "structure": {"cell": {"a": 8.187, "b": 9.949, "c": 10.316}, "sites": [["Bi", "8j", 0.1321, 0.3108, 0], ["Fe", "4a", 0, 0, 0.25], ["F", "4d", 0.5, 0, 0], ["F", "8j", 0.1376, 0.7135, 0], ["F", "16k", 0.0763, 0.1315, 0.1334], ["F", "16k", 0.2426, 0.4044, 0.1563]], "relaxed_in": "r²SCAN+U (U = 2.5 eV on Fe)", "starting_structure": "a calculated one from the Alexandria database"}, "ground_state": {"method": "r²SCAN+U", "program": "our DFT code", "energy_above_hull_meV_per_atom": 138, "magnetic_order": "antiferromagnetic", "kind_of_order_is_decided_in_this_method": false}, "notes_on_the_results": {"notes": ["The basins leave out 5% of the cell, where the density is under 0.001 electrons per bohr³.", "The remaining notes are on the crystal's structure and ground state.", "The magnetic order is undecided, since the lowest states are too close to rank with confidence.", "The ground state's Fermi level lies about 1.0 eV below a gap of about 1.1 eV, with 8 holes between them for every 56 atoms.", "The crystal comes out as a metal with its U, which suits insulators: a U favours moments, and an order of charges or orbitals that would open a gap can be missed."]}, "run_times": {"this_property": ["Our DFT code, r²SCAN+U single point with Bader charges (56 atoms, 108 k-points, spin-polarised): 3.6 min on 16 vCPUs (Intel Xeon)."]}}